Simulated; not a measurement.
{"formula": "Ca4Pd2AgAu", "space_group": "R-3m", "property": "electric field gradients and quadrupole couplings", "method": {"name": "r²SCAN", "program": "dft", "known_error": "In our tests on 74 crystals, 83 quadrupole couplings of various elements lay typically 10% from the measured ones, and within 25% four times in five, though small ones can be far off."}, "notes": ["Spin–orbit coupling is left out, which can move the gradients at and beside Au. In our tests it moved some heavy elements' by next to nothing, and Bi's in Bi₂Se₃ by over half."], "caution": "Some of these results are doubtful; see the notes after them.", "structure": {"cell": {"a": 5.064, "c": 24.746}, "sites": [["Ca", "6c", 0, 0, 0.1266], ["Ca", "6c", 0, 0, 0.3766], ["Pd", "6c", 0, 0, 0.2528], ["Ag", "3a", 0, 0, 0], ["Au", "3b", 0, 0, 0.5]], "relaxed_in": "r²SCAN", "starting_structure": "a calculated one from the Alexandria database"}, "values": {"sites": null}, "ground_state": {"method": "r²SCAN", "program": "dft", "energy_above_hull_meV_per_atom": 31, "magnetic_order": "none"}, "notes_on_the_results": {"notes": ["The gradients are for atoms at rest. Vzz is the tensor's principal value of largest size, in 10²¹ V/m², and η its asymmetry. C_Q is the size of eQVzz/h, for ¹⁹⁷Au, which has spin 3/2 and Q = +547 mb (Stone, IAEA, INDC(NDS)-0833, 2021). A site's number counts its element's sites in the structure's order. None is given as a value, since a gradient at Au didn't settle.", "The gradient at Au didn't settle, since its Vzz of about +1.11 changes by 0.31 on a coarser mesh of k-points.", "Vzz at other sites: Ca1 +0.10, Ca2 −0.16, Pd +0.13, Ag −0.04. Vzz at Ag is unsure, since it changes much with the k-points.", "At another element's site that isn't called unsure, a coarser mesh of k-points may change the gradient by up to a quarter, or by 0.04 × 10²¹ V/m² where it is small."]}, "run_times": {"this_property": ["r²SCAN single point with electric field gradients, 2 runs (8 atoms, 800 eV cutoff): 30 s (1,323 k-points) and 32 s (2,048 k-points) on 16 vCPUs (AMD EPYC)."]}}